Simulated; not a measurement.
{"formula": "Ca2Au3Al5", "space_group": "Cmc2_1", "property": "plasma frequency and Fermi velocity", "method": {"name": "r²SCAN", "program": "The DFT code and BoltzTraP2 26.3.1", "known_error": "In our tests on 28 metals, its plasma frequencies missed the measured ones by 13% in the median and were mostly too high, most of all in the magnets Fe and FeSn, at 1.7 and 2.6 times the measured."}, "notes": ["BoltzTraP2 interpolated the bands from 704 irreducible k-points. The sums over the Fermi surface are at 300 K, without spin–orbit coupling. The plasma frequency is Drude's, unscreened. All electrons are taken to have one mean free path λ, which isn't calculated. Correlations that make electrons heavier are left out."], "caution": "The crystal's structure or ground state is in some doubt; see the notes after the results.", "structure": {"cell": {"a": 4.385, "b": 25.324, "c": 6.927}, "sites": [["Ca", "4a", 0, 0.0168, 0], ["Ca", "4a", 0, 0.3243, 0.038], ["Au", "4a", 0, 0.1089, 0.7447], ["Au", "4a", 0, 0.2732, 0.5554], ["Au", "4a", 0, 0.4483, 0.7852], ["Al", "4a", 0, 0.103, 0.3486], ["Al", "4a", 0, 0.2071, 0.8534], ["Al", "4a", 0, 0.2092, 0.251], ["Al", "4a", 0, 0.3759, 0.4994], ["Al", "4a", 0, 0.4454, 0.1735]], "relaxed_in": "r²SCAN", "starting_structure": "a calculated one from the Alexandria database"}, "values": {"plasma_frequency_eV": 4.1, "rms_fermi_velocity_1e5_m_per_s": 6.0, "resistivity_times_mean_free_path_1e-16_ohm_m2": 18.2, "lowest_plasma_frequency_eV": 2.28, "highest_plasma_frequency_eV": 5.34, "resistivity_times_mean_free_path_along_best_axis_1e-16_ohm_m2": 11.2, "resistivity_times_mean_free_path_along_worst_axis_1e-16_ohm_m2": 57.4}, "ground_state": {"method": "r²SCAN", "program": "dft", "energy_above_hull_meV_per_atom": 39, "magnetic_order": "none"}, "notes_on_the_results": {"notes": ["The plasma frequency is 5.34 eV along a, 4.10 along c and 2.28 along b, with a root mean square of 4.10. On their own k-mesh, these sums have 0.34 states per eV and atom at the Fermi level.", "The resistivity times λ is 11.2 × 10⁻¹⁶ Ω m² along a, 17.3 along c and 57.4 along b, with a harmonic mean of 18.2.", "The remaining notes are on the crystal's structure and ground state.", "Another structure of this formula, one built by analogy with a form of La₂Au₃Al₅, in space group Ibam, lies 22 meV per atom below the crystal."]}, "run_times": {"this_property": ["r²SCAN single point with band energies, 7 runs (20 atoms, 120 k-points): from 26 s (bands at 62 k-points) to 1.9 min (bands at 704 k-points) on 16 vCPUs (AMD EPYC), summing to 8.4 min.", "BoltzTraP2, band interpolation and Boltzmann transport, 4 runs (20 atoms, 10 bands): from 4 s (62 irreducible k-points) to 8 s (704 irreducible k-points) on 4 vCPUs (AMD EPYC), summing to 22 s.", "Together these used 2.3 vCPU-hours."]}}